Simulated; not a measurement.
{"formula": "KLuW2O8", "space_group": "C2/c", "property": "relaxed structure and ground state", "method": {"name": "MS2", "program": "VASP 6.6.1", "in_general": "The crystal is relaxed with density functional theory in VASP, a plane-wave PAW code, using MS2, a meta-GGA functional, with spin. DFT starts from a learned potential's guess (PET-MAD or PET-OMat) where that lies near the starting structure, and from the starting structure too where the guess goes far. A few collinear magnetic orders are tried wherever a moment survives, and the relaxation keeps the starting symmetry unless such an order lowers it. All this is at 0 K, for perfectly ordered crystals, without zero-point energy, spin–orbit coupling, a Hubbard U or long-range dispersion forces. VASP gives the energies, forces and stresses, and our own optimiser moves the atoms and the cell, with the stress corrected for the finite cutoff. In our tests, runs on one structure settled in states up to 0.17 eV per atom apart, and volumes were up to 8% too small."}, "values": {"volume_Å3_per_atom": 12.81, "density_g_per_cm3": 7.67, "formation_energy_eV_per_atom": -2.558, "band_gap_eV": 3.77, "least_direct_gap_eV": 3.8, "magnetic_order": "none"}, "structure": {"cell": {"a": 10.609, "b": 10.252, "c": 7.467, "beta": 130.79}, "sites": [["K", "4e", 0, 0.2015, 0.25], ["Lu", "4e", 0, 0.7728, 0.25], ["W", "8f", 0.1975, 0.5002, 0.2345], ["O", "8f", 0.0214, 0.3901, 0.9675], ["O", "8f", 0.1259, 0.0852, 0.6891], ["O", "8f", 0.1918, 0.4247, 0.4458], ["O", "8f", 0.2203, 0.1582, 0.121]], "relaxed_in": "MS2", "starting_structure": "a measured one from the Crystallography Open Database", "before_relaxation": {"space_group": "C2/c", "cell": {"a": 10.591, "b": 10.245, "c": 7.5, "beta": 130.73}, "sites": [["K", "4e", 0, 0.201, 0.25], ["Lu", "4e", 0, 0.7718, 0.25], ["W", "8f", 0.1971, 0.4999, 0.2356], ["O", "8f", 0.0233, 0.3894, 0.9686], ["O", "8f", 0.1266, 0.083, 0.6891], ["O", "8f", 0.1901, 0.4232, 0.4421], ["O", "8f", 0.2212, 0.1588, 0.1218]]}}, "measured": ["Measured at an unlisted temperature: a = 10.591 Å, b = 10.245 Å, c = 7.500 Å and β = 130.73° (Wang et al., Crystal Growth & Design, 2005; COD 4505086). The relaxed volume is 0.3% smaller. In the measured cell, the relaxed fractional coordinates put every atom within 0.03 Å of its measured place."], "notes_on_the_results": {"notes": ["Relaxed KLuW₂O₈: space group C2/c, 24 atoms in the primitive cell, 12.81 Å³ per atom, 7.67 g/cm³", "Neighbours: K has 12 O at 2.76 to 3.38 Å [2 more O at 3.84 Å]. Lu has 8 O (6 at 2.21 to 2.28 and 2 at 2.72 Å). W has 6 O at 1.79 to 2.25 Å [WO₆ octahedron, uneven bonds, angles 73 to 104°]. O1 has 2 W at 1.97 and 2.09 Å, 1 Lu at 2.23 Å and 1 K at 2.98 Å. O2 has 1 W at 1.79 Å, 1 Lu at 2.21 Å and 2 K at 2.87 and 3.38 Å. O3 has 2 W at 1.79 and 2.25 Å (134° apart) and 2 K at 2.76 and 2.80 Å. O4 has 1 W at 1.82 Å, 2 Lu at 2.28 and 2.72 Å and 1 K at 3.09 Å. The shortest W–W distance is 3.26 Å, Lu–W 3.54 Å, K–W 3.64 Å and K–Lu 3.74 Å.", "Formation energy: −2.558 eV per atom, from bcc K (space group Im-3m), hcp Lu (space group P6_3/mmc), bcc W (space group Im-3m) and O₂ molecules.", "Magnetism: no moments survive from a start with parallel spins.", "Band gap (MS2): 3.77 eV, indirect, from a point near k = (0.25, 0.42, −0.18) to a point near k = (0, 0.39, 0). At their nearest, the two edges' k-points lie 0.16 Å⁻¹ apart. The least direct gap is 3.80 eV, at a point near k = (0, 0.39, 0). Here k is in the reciprocal axes of the conventional cell."]}, "run_times": {"this_calculation": ["VASP, MS2 single point, 2 runs (24 atoms): 6.0 min (4×4×4 k-mesh) and 8.1 min (16 k-points, spin-polarised, light settings) on 16 vCPUs.", "The learned potential PET-OMat, finite-difference Hessian to precondition DFT's relaxation, 2 runs (24 atoms): 11 to 13 s each on 4 vCPUs.", "VASP, MS2 relaxation, unconverged (24 atoms, 16 k-points, 26 steps): 2.9 h on 16 vCPUs (AMD EPYC).", "VASP, MS2 relaxation (24 atoms, 16 k-points, 6 steps): 30 min on 16 vCPUs (Intel Xeon).", "VASP, MS2 single point with band energies (24 atoms, 3×3×3 k-mesh, bands at 117 k-points): 22 min on 16 vCPUs (Intel Xeon).", "Together these used 63 vCPU-hours."]}}